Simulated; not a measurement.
{"formula": "Cs2Ce3S6", "space_group": "C2/m", "property": "Bader charges", "method": {"name": "r²SCAN+rVV10, with Bader's analysis of the density", "program": "our DFT code", "known_error": "In our tests on over 100 crystals, our DFT code's and VASP's mean charges of an element differed by 0.01 e in the median, and by about 0.3 e at most, in perchlorates, where our DFT code's match a calculation with all the electrons."}, "notes": ["A Bader charge is not an oxidation state: in a salt it's usually smaller, and in an alloy it also counts how the atoms share the space.", "Our own script averages the atoms' charges, and gives any maximum of the density on a bond between two like atoms of a non-metal or metalloid to those atoms.", "Electrons between the atoms, as in an electride, count as an atom's unless the density has a maximum there.", "The remaining notes are on the crystal's structure and ground state.", "r²SCAN leaves the 4f electron of trivalent Ce at the Fermi level, which can make an insulator a metal. A partly filled 4f shell has several states in r²SCAN, and a calculation can end in one that is up to 0.1 eV per atom above the lowest.", "r²SCAN+rVV10 can give a metal moments that are too large, or that the real one lacks, and can choose the wrong order."], "caution": "The crystal's structure or ground state is in some doubt; see the notes after the results.", "values": {"mean_charges_e": {"Cs": 0.82, "Ce": 1.94, "S": -1.24}, "mean_basin_volumes_Å3": {"Cs": 38.5, "Ce": 19.8, "S": 34.7}}, "structure": {"cell": {"a": 7.222, "b": 12.505, "c": 8.466, "beta": 106.46}, "sites": [["Cs", "4g", 0, 0.167, 0], ["Ce", "2c", 0, 0, 0.5], ["Ce", "4h", 0, 0.3341, 0.5], ["S", "4i", 0.2714, 0, 0.3199], ["S", "8j", 0.2252, 0.1678, 0.6795]], "relaxed_in": "r²SCAN+rVV10", "starting_structure": "a calculated one from the Alexandria database"}, "ground_state": {"method": "r²SCAN+rVV10", "program": "our DFT code", "energy_above_hull_meV_per_atom": 10, "magnetic_order": "ferromagnetic", "kind_of_order_is_decided_in_this_method": false}, "notes_on_the_results": {"notes": ["The basins leave out 6% of the cell, where the density is under 0.001 electrons per bohr³.", "The remaining notes are on the crystal's structure and ground state.", "The magnetic order is undecided, since the lowest states are too close to rank with confidence."]}, "run_times": {"this_property": ["Our DFT code, r²SCAN+rVV10 single point with Bader charges (11 atoms, 294 k-points, spin-polarised): 3.1 min on 16 vCPUs (Intel Xeon)."]}}